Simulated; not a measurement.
{"formula": "CaFe3F9", "space_group": "P2_1/m", "property": "relaxed structure and formation energy", "method": {"name": "r²SCAN+U (U = 2.5 eV on Fe)", "program": "dft", "known_error": "On oxides and halides with a U in our tests, it missed measured formation enthalpies by 0.03 eV per atom and volumes by 1% on average. Its competing phases and elements may have used any of our builds. Put on one zero, their energies agreed within 0.13 meV per atom in nine of ten, but about one magnetic run in fifty ended in another state."}, "notes": ["A learned potential took the relaxation's first steps, and DFT finished it. No distortion of lower symmetry was looked for, except any that an order of spins or orbitals brings, so the crystal may be unstable against one.", "The hull is built from a list of measured and predicted phases of these elements, in the same method. Most of those were relaxed by a learned potential and then loosely by DFT, which in a few left the potential's cell as it was.", "The energies of the metals with a U, and of O₂, F₂ and Cl₂, each have a shift that is fitted to measured formation enthalpies.", "In our tests on fluorides of Cr and Co, the method favoured the metal's higher valence by about 0.2 eV per metal atom, which bears on the energy above the hull.", "A label such as Fe1 counts that element's sites, in the structure's order.", "The formation energy is relative to fcc Ca, Fe's fitted energy and F₂'s fitted energy.", "Our list of phases has no other structure of this formula, so none was compared.", "In our tests on five chlorides and bromides, the gap in r²SCAN with a U was up to 1.5 eV too narrow. We have tested no fluoride, whose gap may be several eV too narrow.", "r²SCAN+U can choose the wrong magnetic order, or give one to a crystal that really has none."], "caution": "Some of these results are doubtful; see the notes after them.", "values": {"formation_energy_eV_per_atom": -2.943, "energy_above_hull_meV_per_atom": 22, "band_gap_eV": 1.01, "gap_is_direct": false, "least_direct_gap_eV": 1.03, "density_g_per_cm3": 3.78, "volume_Å3_per_atom": 12.79, "magnetic_order": "antiferromagnetic", "kind_of_order_is_decided_in_this_method": true, "net_moment_μB_per_formula_unit": 0.0, "dimensions_of_bonding": 3, "is_polar": false, "nearest_neighbours_Å": {"Fe–F": 1.9, "Ca–F": 2.29}, "neighbours": {"Ca": "8 F at 2.29 to 2.53 Å", "Fe1": "6 F (2 at 1.90, 2 at 1.96 and 2 at 1.97 Å) [FeF₆ octahedron]", "Fe2": "6 F at 1.97 to 2.17 Å [FeF₆ octahedron, uneven bonds, angles 79 to 103°]", "F1 and F6": "2 Fe at 1.90 to 1.97 Å (145 to 146° apart)", "F2, F3 and F4": "2 Fe at 1.97 to 2.12 Å and 1 Ca at 2.29 to 2.38 Å", "F5": "2 Fe at 2.14 and 2.17 Å and 2 Ca at 2.33 and 2.53 Å"}, "shortest_distances_of_other_pairs_Å": {"Fe–Fe": 3.26, "Ca–Fe": 3.41, "Ca–Ca": 3.95}, "lowest_mixture_of_other_formulas": [{"formula": "FeF2", "space_group": "P4_2/mnm", "share_of_atoms": 0.462, "formation_energy_eV_per_atom": -2.537, "structure_is_from": "the Materials Project"}, {"formula": "FeF3", "space_group": "R-3c", "share_of_atoms": 0.308, "formation_energy_eV_per_atom": -2.638, "structure_is_from": "the Materials Project"}, {"formula": "CaF2", "space_group": "Fm-3m", "share_of_atoms": 0.231, "formation_energy_eV_per_atom": -4.259, "structure_is_from": "the Materials Project"}], "energy_above_that_mixture_meV_per_atom": 22}, "structure": {"cell": {"a": 5.418, "b": 7.472, "c": 8.235, "beta": 94.02}, "sites": [["Ca", "2e", 0.0333, 0.25, 0.4271], ["Fe", "2a", 0, 0, 0], ["Fe", "4f", 0.4662, 0.0071, 0.6952], ["F", "2e", 0.0962, 0.25, 0.9738], ["F", "2e", 0.3123, 0.25, 0.649], ["F", "2e", 0.4016, 0.25, 0.3067], ["F", "4f", 0.1255, 0.5629, 0.789], ["F", "4f", 0.2481, 0.5481, 0.4738], ["F", "4f", 0.3149, 0.5509, 0.1076]], "relaxed_in": "r²SCAN+U (U = 2.5 eV on Fe)", "before_relaxation": {"source": "a calculated one from the Alexandria database", "space_group": "P2_1/m", "cell": {"a": 5.495, "b": 7.576, "c": 8.346, "beta": 93.79}, "sites": [["Ca", "2e", 0.0338, 0.25, 0.4282], ["Fe", "2a", 0, 0, 0], ["Fe", "4f", 0.4666, 0.0067, 0.6954], ["F", "2e", 0.0973, 0.25, 0.9735], ["F", "2e", 0.3159, 0.25, 0.6491], ["F", "2e", 0.4016, 0.25, 0.3075], ["F", "4f", 0.1266, 0.5639, 0.7892], ["F", "4f", 0.2482, 0.548, 0.4739], ["F", "4f", 0.3122, 0.5509, 0.107]]}}, "notes_on_the_results": {"notes": ["Through its 8 F, Ca shares edges with 2 Ca and 6 Fe, and corners with 4 Fe. Through its 6 F, Fe1 shares corners with 2 Ca and 6 Fe (Fe–F–Fe 129 to 146°). Through its 6 F, Fe2 shares edges with 3 Ca and 1 Fe, and corners with 1 Ca and 4 Fe (Fe–F–Fe 128 to 145°).", "Occupations of the d shells' natural orbitals, out of 1 for each spin, with U = 2.5 eV on Fe: Fe1, majority 0.99 × 5 and minority 0.21, 0.19, 0.08 × 2, 0.07; Fe2, majority 1.00 × 3, 0.99 × 2 and minority 1.00, 0.09, 0.07, 0.03 × 2.", "The electrons with a U may settle in several states, and this is the lowest that a search found in this cell.", "The band gap is indirect, from Γ to the zone-boundary point k = (0, 0.5, 0.5). The least direct gap lies at the zone-boundary point k = (0, 0.5, 0). Here k is in the reciprocal axes of the conventional cell."]}, "run_times": {"relaxation_and_ground_state": ["The learned potential PET-OMat, first guess at the structure, which DFT may not use (26 atoms): 8 s on 4 vCPUs (AMD EPYC).", "r²SCAN+U single point, 5 runs (26 atoms): from 18 s (16 k-points, spin-polarised, light settings) to 44 s (24 k-points, spin-polarised) on 4 vCPUs (AMD EPYC), summing to 2.5 min.", "r²SCAN+U single point, 33 runs (spin-polarised): from 10 s (26 atoms, 36 k-points) to 53 s (26 atoms, 126 k-points) on 16 vCPUs (AMD EPYC), summing to 15 min.", "r²SCAN+U search for the lowest filling of the orbitals, 2 runs (26 atoms, 12 k-points, spin-polarised, light settings): 41 s to 7.9 min each on 4 vCPUs (AMD EPYC).", "r²SCAN+U relaxation, 2 runs (26 atoms, spin-polarised): 31 s (24 k-points, 7 steps) and 43 s (60 k-points, 6 steps) on 16 vCPUs (AMD EPYC).", "r²SCAN+U single point with band energies, 2 runs (26 atoms, 126 k-points, spin-polarised): 46 s (bands at 110 k-points) and 47 s (bands at 28 k-points) on 16 vCPUs (AMD EPYC).", "Together these used 5.5 vCPU-hours."]}}